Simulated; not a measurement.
{"formula": "TaPd4Au3", "space_group": "C2/m", "property": "relaxed structure and formation energy", "method": {"name": "r²SCAN", "program": "our DFT code", "known_error": "On alloys and other crystals with few anions or none in our tests, it missed measured formation enthalpies by 0.05 eV per atom and volumes by 1.5% on average. Its competing phases and elements may have used any of our builds. Put on one zero, their energies agreed within 0.13 meV per atom in nine of ten, but about one magnetic run in fifty ended in another state."}, "notes": ["A learned potential took the relaxation's first steps, and DFT finished it. No distortion of lower symmetry was looked for, except any that an order of spins or orbitals brings, so the crystal may be unstable against one.", "The values with spin–orbit coupling rest on a further run, with no atom moved. All the others leave it out. In our tests on six compounds, our DFT code and VASP differed by 0.01 eV per atom on average in the coupling's effect on the formation energy.", "The hull is built from a list of measured and predicted phases of these elements, in the same method. Most of those were relaxed by a learned potential and then loosely by DFT, which in a few left the potential's cell as it was.", "In our tests the cohesive energies of 22 transition metals missed by 0.4 eV per atom on average, and a compound carries its elements' errors in proportion.", "The states at the Fermi level are averaged over about 0.1 eV.", "A label such as Pd1 counts that element's sites, in the structure's order.", "The formation energy is relative to bcc Ta, fcc Pd (ferromagnetic in r²SCAN, unlike the real metal; the moments lower that metal by about 10 meV per Pd atom) and fcc Au.", "Our list of phases has no other structure of this formula, so none was compared."], "structure": {"cell": {"a": 8.878, "b": 4.015, "c": 8.088, "beta": 117.51}, "sites": [["Ta", "2a", 0, 0, 0], ["Pd", "4i", 0.2437, 0, 0.3657], ["Pd", "4i", 0.2527, 0, 0.879], ["Au", "2c", 0, 0, 0.5], ["Au", "4i", 0.4986, 0, 0.7545]], "relaxed_in": "r²SCAN", "before_relaxation": {"source": "a calculated one from the Alexandria database", "space_group": "C2/m", "cell": {"a": 8.959, "b": 4.055, "c": 8.154, "beta": 117.45}, "sites": [["Ta", "2a", 0, 0, 0], ["Pd", "4i", 0.2438, 0, 0.3657], ["Pd", "4i", 0.2528, 0, 0.8791], ["Au", "2c", 0, 0, 0.5], ["Au", "4i", 0.4988, 0, 0.7546]]}}, "values": {"formation_energy_eV_per_atom": -0.285, "energy_above_hull_meV_per_atom": 9, "cohesive_energy_eV_per_atom": 4.61, "band_gap_eV": 0.0, "states_at_fermi_level_per_eV_per_atom": 0.49, "unenhanced_sommerfeld_coefficient_mJ_per_K2_per_mol_of_atoms": 1.16, "density_g_per_cm3": 15.55, "volume_Å3_per_atom": 15.98, "magnetic_order": "none", "formation_energy_with_spin_orbit_eV_per_atom": -0.296, "band_gap_with_spin_orbit_eV": 0.0, "states_at_fermi_level_with_spin_orbit_per_eV_per_atom": 0.5, "dimensions_of_bonding": 3, "is_polar": false, "nearest_neighbours_Å": {"Ta–Pd": 2.74, "Pd–Au": 2.76}, "neighbours": {"Ta": "8 Pd (2 at 2.74, 4 at 2.80 and 2 at 2.83 Å) and 4 Au at 2.82 Å [cuboctahedron]", "Pd1": "1 Ta at 2.74 Å, 7 Au at 2.77 to 2.90 Å and 4 Pd (2 at 2.83 and 2 at 2.92 Å) [cuboctahedron]", "Pd2": "5 Au at 2.76 to 2.84 Å, 3 Ta (2 at 2.80 and 1 at 2.83 Å) and 4 Pd (2 at 2.82 and 2 at 2.83 Å) [cuboctahedron]", "Au1": "8 Pd (2 at 2.83, 2 at 2.84 and 4 at 2.85 Å) and 4 Au at 2.88 Å [cuboctahedron]", "Au2": "8 Pd at 2.76 to 2.90 Å, 2 Ta at 2.82 Å and 2 Au at 2.88 Å [cuboctahedron]"}, "lowest_mixture_of_other_formulas": [{"formula": "TaPd5Au2", "space_group": "I4/mmm", "share_of_atoms": 0.625, "formation_energy_eV_per_atom": -0.337, "structure_is_from": "Alexandria"}, {"formula": "TaPd2Au2", "space_group": "C2/m", "share_of_atoms": 0.234, "formation_energy_eV_per_atom": -0.331, "structure_is_from": "Alexandria"}, {"formula": "PdAu8", "space_group": "I4/mmm", "share_of_atoms": 0.141, "formation_energy_eV_per_atom": -0.044, "structure_is_from": "OQMD"}], "energy_above_that_mixture_meV_per_atom": 9}, "notes_on_the_results": {"notes": ["No lower state came from starting with parallel or opposed spins."]}, "run_times": {"relaxation_and_ground_state": ["The learned potential PET-MAD, first guess at the structure, which DFT may not use (8 atoms): 16 s on 4 vCPUs (AMD EPYC).", "Our DFT code, r²SCAN single point, 9 runs (8 atoms): from 12 s (300 k-points, light settings) to 23 s (288 k-points, spin-polarised, light settings) on 4 vCPUs (AMD EPYC), summing to 2.5 min.", "Our DFT code, r²SCAN single point, 5 runs: from 13 s (8 atoms, 720 k-points) to 23 s (16 atoms, 144 k-points, spin-polarised, light settings) on 16 vCPUs (AMD EPYC), summing to 85 s.", "Our DFT code, r²SCAN relaxation, 2 runs (8 atoms): 13 s (324 k-points, 5 steps) and 20 s (720 k-points, 4 steps) on 16 vCPUs (AMD EPYC).", "Our DFT code, r²SCAN single point with band energies (8 atoms, 400 k-points, bands at 482 k-points): 15 s on 16 vCPUs (AMD EPYC).", "Our DFT code, r²SCAN single point with density of states (8 atoms, 189 k-points, 1,512-point k-mesh for the density of states): 15 s on 16 vCPUs (AMD EPYC).", "Our DFT code, r²SCAN+SOC single point with density of states (8 atoms, 189 k-points, 1,512-point k-mesh for the density of states): 44 s on 16 vCPUs (AMD EPYC).", "Together these used 62 vCPU-minutes."]}}